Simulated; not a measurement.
{"formula": "Na9ScMo6O24", "space_group": "R-3", "property": "effective masses", "method": {"name": "r²SCAN without spin–orbit coupling or phonons, as the bare bands' conductivity masses, averaged over each edge's carriers at 300 K", "program": "The DFT code and BoltzTraP2 26.3.1"}, "notes": ["A carrier's mass is the harmonic mean over directions.", "The distance to the next band is the least at one k-point, among the states within 0.1 eV of the edge.", "A density-of-states mass gives the effective density of states at 300 K, and can lie under the conductivity mass where a band isn't parabolic.", "Coordinates of k are in the reciprocal axes of the conventional cell.", "The remaining notes are on the crystal's structure and ground state.", "In a wide-gap oxide of Ti, V, Nb, Ta, Mo or W, the gap in r²SCAN is typically 0 to 15% below the measured edge of absorption, by our tests."], "caution": "Some of these results are doubtful; see the notes after them.", "values": {"electron_mass_mₑ": 22, "electron_masses_by_direction_mₑ": {"in the ab plane": 19, "along c": 34}, "electron_density_of_states_mass_mₑ": 16, "effective_density_of_conduction_states_at_300_K_per_cm3": 1.6e+21, "conduction_bottom_at": "zone-boundary point k = (0, 0, 1.5)", "distance_to_the_next_conduction_band_eV": 0.0, "hole_mass_mₑ": 26, "hole_masses_by_direction_mₑ": {"in the ab plane": 28, "along c": 23}, "hole_density_of_states_mass_mₑ": 16, "effective_density_of_valence_states_at_300_K_per_cm3": 1.6e+21, "valence_top_at": "near k = (0.44, −0.33, 0.11)", "distance_to_the_next_valence_band_eV": 0.0}, "structure": {"cell": {"a": 14.918, "c": 19.133}, "sites": [["Na", "18f", 0.0301, 0.2388, 0.2438], ["Na", "18f", 0.0276, 0.237, 0.0509], ["Na", "18f", 0.0257, 0.251, 0.4493], ["Sc", "6c", 0, 0, 0.2574], ["Mo", "18f", -0.0031, 0.8021, 0.3648], ["Mo", "18f", 0.0308, 0.207, 0.8563], ["O", "18f", 0.0011, 0.3987, 0.4927], ["O", "18f", 0.0218, 0.6415, 0.9894], ["O", "18f", 0.0579, 0.8262, 0.4472], ["O", "18f", 0.0579, 0.9226, 0.3175], ["O", "18f", 0.0721, 0.1382, 0.7988], ["O", "18f", 0.0771, 0.2113, 0.9412], ["O", "18f", 0.092, 0.5622, 0.8096], ["O", "18f", 0.0849, 0.5542, 0.2922]], "relaxed_in": "r²SCAN", "starting_structure": "a calculated one from the Materials Project"}, "ground_state": {"method": "r²SCAN", "program": "dft", "energy_above_hull_meV_per_atom": 15, "magnetic_order": "none"}, "notes_on_the_results": {"notes": ["HSE06 puts the conduction bottom at Γ, so the electrons' masses may differ from these.", "The interpolation failed our checks on a uniform k-mesh of 54 points, so these masses are from one of 128, with any finer points near the band edges."], "on_the_method": {"known_error": "We have no test on bands as narrow as its electrons' and holes', whose masses depend strongly on the functional, and whose real carriers often hop as small polarons."}}, "run_times": {"this_property": ["r²SCAN single point with band energies, 11 runs (80 atoms, 3×3×3 k-mesh): from 20 s (bands at 12 k-points) to 5.9 min (bands at 160 k-points) on 16 vCPUs, summing to 32 min.", "r²SCAN single point with band energies (80 atoms, 3×3×3 k-mesh, bands at 2 k-points): 34 s on 4 vCPUs (AMD EPYC 9R45).", "r²SCAN single point with band energies, 3 runs (80 atoms, 3×3×3 k-mesh): from 4 s (bands at 26 k-points) to 9 s (bands at 160 k-points) on one H100 GPU, summing to 22 s.", "BoltzTraP2, band interpolation and Boltzmann transport, 2 runs (80 atoms, 49 bands): 4 s (46 irreducible k-points) and 11 s (402 irreducible k-points) on 4 vCPUs (AMD EPYC).", "Together these used 8.6 vCPU-hours and 22 s of an H100."]}}